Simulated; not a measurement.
{"formula": "ScTiSnN", "space_group": "P6_3mc", "property": "relaxed structure and formation energy", "method": {"name": "r²SCAN", "program": "dft", "known_error": "On compounds other than oxides and halides in our tests, it missed measured formation enthalpies by 0.06 eV per atom and volumes by 1.6% on average. Its competing phases and elements may have used any of our builds. Put on one zero, their energies agreed within 0.13 meV per atom in nine of ten, but about one magnetic run in fifty ended in another state."}, "notes": ["A learned potential took the relaxation's first steps, and DFT finished it. No distortion of lower symmetry was looked for, except any that an order of spins or orbitals brings, so the crystal may be unstable against one.", "The values with spin–orbit coupling rest on a further run, with no atom moved. All the others leave it out.", "The hull is built from a list of measured and predicted phases of these elements, in the same method. Most of those were relaxed by a learned potential and then loosely by DFT, which in a few left the potential's cell as it was.", "In our tests the cohesive energies of 22 transition metals missed by 0.4 eV per atom on average, and a compound carries its elements' errors in proportion.", "The states at the Fermi level are averaged over about 0.1 eV.", "Our list of phases has no other structure of this formula, so none was compared."], "values": {"formation_energy_eV_per_atom": -1.272, "energy_above_hull_meV_per_atom": 51, "cohesive_energy_eV_per_atom": 5.46, "band_gap_eV": 0.0, "states_at_fermi_level_per_eV_per_atom": 0.46, "unenhanced_sommerfeld_coefficient_mJ_per_K2_per_mol_of_atoms": 1.07, "density_g_per_cm3": 6.03, "volume_Å3_per_atom": 15.54, "magnetic_order": "none", "formation_energy_with_spin_orbit_eV_per_atom": -1.272, "band_gap_with_spin_orbit_eV": 0.0, "states_at_fermi_level_with_spin_orbit_per_eV_per_atom": 0.46, "dimensions_of_bonding": 3, "is_polar": true, "nearest_neighbours_Å": {"Ti–N": 2.14, "Sc–N": 2.2, "Ti–Sn": 2.94}, "neighbours": {"Sc": "3 N at 2.20 Å, 3 Ti at 2.93 Å, 3 Sn at 3.07 Å and 6 Sc at 3.20 Å", "Ti": "3 N at 2.14 Å, 3 Sc at 2.93 Å, 3 Sn at 2.94 Å and 6 Ti at 3.20 Å", "Sn": "3 Ti at 2.94 Å, 3 Sc at 3.07 Å and 6 Sn at 3.20 Å [anticuboctahedron]", "N": "3 Ti at 2.14 Å and 3 Sc at 2.20 Å [NTi₃Sc₃ octahedron, angles 85 to 97°]"}, "lowest_mixture_of_other_formulas": [{"formula": "Ti6N5", "space_group": "C2/m", "share_of_atoms": 0.444, "formation_energy_eV_per_atom": -1.854, "structure_is_from": "Alexandria"}, {"formula": "ScSn", "space_group": "I4_1/amd", "share_of_atoms": 0.339, "formation_energy_eV_per_atom": -0.695, "structure_is_by_analogy": true}, {"formula": "ScSn2", "space_group": "I4_1/amd", "share_of_atoms": 0.121, "formation_energy_eV_per_atom": -0.473, "structure_is_from": "the Materials Project"}, {"formula": "Sc5TiN6", "space_group": "C2/m", "share_of_atoms": 0.097, "formation_energy_eV_per_atom": -2.145, "structure_is_from": "Alexandria"}], "energy_above_that_mixture_meV_per_atom": 51}, "structure": {"cell": {"a": 3.198, "c": 14.028}, "sites": [["Sc", "2b", "1/3", "2/3", 0], ["Ti", "2b", "1/3", "2/3", 0.3379], ["Sn", "2b", "1/3", "2/3", 0.6752], ["N", "2a", 0, 0, 0.4148]], "relaxed_in": "r²SCAN", "before_relaxation": {"source": "a calculated one from the Open Quantum Materials Database", "space_group": "P6_3mc", "cell": {"a": 3.204, "c": 14.046}, "sites": [["Sc", "2b", "1/3", "2/3", 0], ["Ti", "2b", "1/3", "2/3", 0.3379], ["Sn", "2b", "1/3", "2/3", 0.6753], ["N", "2a", 0, 0, 0.4149]]}}, "notes_on_the_results": {"notes": ["Through its 3 N, Sc shares edges with 3 Ti, and corners with 6 Sc (Sc–N–Sc 93°) and 3 Ti. Through its 3 N, Ti shares edges with 3 Sc, and corners with 3 Sc and 6 Ti (Ti–N–Ti 97°). That count leaves out Sn.", "The formation energy is relative to hcp Sc (ferromagnetic in r²SCAN, unlike the real metal; the moments lower that metal by about 40 meV per Sc atom), ω-Ti (lower in r²SCAN than its usual form), grey Sn and N₂ molecules.", "No lower state came from starting with parallel or opposed spins."]}, "run_times": {"relaxation_and_ground_state": ["The learned potential PET-MAD, first guess at the structure, which DFT may not use (8 atoms): 12 s on 4 vCPUs (Intel Xeon).", "r²SCAN single point, 8 runs (8 atoms): from 10 s (363 k-points, light settings) to 36 s (363 k-points, spin-polarised, light settings) on 4 vCPUs (Intel Xeon), summing to 2.8 min.", "r²SCAN single point, 3 runs (spin-polarised, light settings): from 39 s (16 atoms, 216 k-points) to 59 s (32 atoms, 108 k-points) on 16 vCPUs (Intel Xeon), summing to 2.3 min.", "r²SCAN relaxation (8 atoms, 432 k-points, 6 steps): 24 s on 4 vCPUs (Intel Xeon).", "r²SCAN relaxation (8 atoms, 900 k-points, 5 steps): 14 s on 16 vCPUs (Intel Xeon).", "r²SCAN single point with band energies (8 atoms, 432 k-points, bands at 164 k-points): 64 s on 4 vCPUs (Intel Xeon).", "r²SCAN single point with density of states (8 atoms, 162 k-points, 1,296-point k-mesh for the density of states): 46 s on 4 vCPUs (Intel Xeon).", "r²SCAN+SOC single point with density of states (8 atoms, 162 k-points, 1,296-point k-mesh for the density of states): 35 s on 16 vCPUs (Intel Xeon).", "Together these used 71 vCPU-minutes."]}}